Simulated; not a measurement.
{"formula": "Mg2HgSe3", "space_group": "Cc", "property": "point defect", "of": {"defect": "Li on Mg's site", "site": ["Mg", "4a", 0.0043, 0.2491, 0.5003]}, "method": {"name": "r²SCAN+rVV10 supercell at one k-point, searched from several starting structures in PBEsol, corrected for its size, and set against HSE06's band edges", "program": "VASP 6.6.1, with our DFT code for the band edges and the permittivity, and pydefect 0.10.1 for the correction", "known_error": "Twenty-four acceptors' levels were 0.26 eV from measured ones on average, and mostly too deep, and localised holes were up to 0.8 eV too deep; formation energies were 0.5 eV off for Schottky and Frenkel pairs, nearly all in halides, and a like calculation of neutral oxygen vacancies was 0.8 eV off."}, "notes": ["Charges from +1 to −1 were calculated, in a supercell of 48 atoms whose images lie 11.2 Å apart. There, at one mean-value k-point, away from Γ, VASP relaxed eleven defect structures with PBEsol, and then, with r²SCAN+rVV10, the best at each charge that the defect held. A relaxation stops, often at its first step in the second functional, once it is predicted to gain under 4 meV more in the first or 8 meV in the second, and that gain is counted. One that runs out of steps may have up to 50 meV left. The size correction (after Kumagai and Oba) uses a static permittivity of 9.6 to 10.8 by axis. Of two sites it is on the one that is lowest at a charge of −1, by 0.01 eV in PBEsol. Its other charges were started only there, and on another site its levels may differ.", "The remaining notes are on the crystal's structure and ground state.", "The gap in r²SCAN+rVV10 is typically 20 to 30% too narrow, by our tests."], "caution": "Some of these results are doubtful; see the notes after them.", "structure": {"cell": {"a": 7.337, "b": 12.709, "c": 7.361, "beta": 109.6}, "sites": [["Mg", "4a", 0, 0.0821, 0], ["Mg", "4a", 0.0043, 0.2491, 0.5003], ["Hg", "4a", 0.0036, 0.4137, -0.0001], ["Se", "4a", 0.3707, 0.0876, 0.116], ["Se", "4a", 0.3745, 0.2571, 0.6309], ["Se", "4a", 0.3896, 0.4161, 0.1309]], "relaxed_in": "r²SCAN+rVV10", "starting_structure": "a calculated one from the Alexandria database"}, "values": {"host_band_gap_eV": 2.2, "stable_charges": [1, 0, -1], "transition_levels": [{"charges": "+1/0", "above_valence_band_eV": null, "below_conduction_band_eV": null}, {"charges": "0/-1", "above_valence_band_eV": 0.5, "below_conduction_band_eV": 1.7}], "formation_energy_with_fermi_level_at_valence_band_top_eV": {"+1": 0.86, "0": 0.98, "-1": 1.47}, "formation_energy_with_fermi_level_in_mid_gap_eV": 0.37, "growth_for_these_energies": {"favours_the_defect": "most", "chemical_potentials_from_elements_at_0_K_eV": {"Li": -2.1, "Mg": -2.88}, "in_equilibrium_with": ["the phases into which the crystal would decompose, in its place", "solid MgSe from the Materials Project", "solid Li₂Se from the Materials Project", "solid MgSe₂ from the Materials Project"]}, "unpaired_electrons": {"+1": 0, "0": 1, "-1": 0}}, "ground_state": {"method": "r²SCAN+rVV10", "program": "our DFT code", "energy_above_hull_meV_per_atom": 33, "magnetic_order": "none"}, "notes_on_the_results": {"notes": ["Aligned by the mean electrostatic potential, HSE06's valence-band top lies 0.30 eV below r²SCAN+rVV10's, and its conduction-band bottom 0.18 eV above r²SCAN+rVV10's, whose gap is 1.72 eV with the supercell's settings. These values leave out spin–orbit coupling, which narrows the ground state's gap by 0.10 eV. Unless it is said below, a deep level stays put while those edges move, so its depth changes by that edge's shift.", "The level (+1/0) isn't settled, since if the localised hole comes out too deep, it comes out too near the valence band. The crossing (+1/−1) doesn't depend on that, and lies 0.31 eV above the valence-band top. At the level (0/−1) the hole is localised on a single Se (one with 2 Hg, 1 Li and 1 Mg neighbours), though it is at the point of spreading. Its energy is taken from the orbital that it empties, in the distorted cell with that orbital filled, since r²SCAN would spread it out, and moves with the valence-band top from r²SCAN to HSE06. In our tests holes that spread this far over their neighbours came out 0.2 to 0.3 eV too deep in a cell of the usual size.", "At a charge of −1, it has 4 Se at 2.50 Å, where Mg had 4 Se at 2.56 Å. At a charge of +1, it has 4 Se at 2.40 to 2.56 Å, where Mg had 4 Se at 2.56 Å, and lies 0.5 Å off the site, and one Se atom has moved 1.0 Å off its site, and two Se have formed a bond of 2.42 Å. At a charge of 0 the defect has the localised hole. 41% of its orbital is on one Se, with 16% in all on two more Se and 7% on one Hg, up to 4.4 Å away. The first Se's bond to Li, of 2.50 Å, lengthens by 0.17 Å, its bond to Mg, of 2.54 Å, lengthens by 0.04 Å, and its 2 bonds to Hg, of 2.63 Å, lengthen by between 0.01 and 0.28 Å.", "These energies put the crystal 33 meV per atom above its competing phases of other formulas, so it is taken as level with them, which narrows the chemical potentials' range or fixes them.", "The following capture's numbers are only for information, and aren't settled, since the carrier is loosely trapped, and in GaN such a one's emission came out 0.8 eV too low. At a charge of 0 the defect can capture an electron from the conduction-band bottom, which frees 1.70 eV. The atoms then move, by 5.8 amu^½ Å in mass-weighted distance, and give 0.38 eV to phonons, so the emission peaks at 1.32 eV. Of that relaxation, 0.13 eV is the correction for the cell's size, mostly for the ions' polarisation beyond it. The motion and its forces are only those within the cell. By the forces that set off that motion, the phonons' mean energy is 22 meV, and so the Huang–Rhys factor is 17. That makes the band 0.22 eV wide at half its height in the cold, and 0.34 eV at 300 K. The two states' parabolas cross 1.1 eV up, which is the classical barrier to capture without light. Any error in HSE06's gap passes into these energies.", "These numbers aren't settled, and are only for information. Counted from the valence-band top, the runs put the level (+1/0) at 0.12 eV.", "With the Fermi level less than 0.72 eV below the conduction-band bottom its energy is below zero, so it would form until it had pushed the Fermi level back.", "The charge 0 is stable by only 0.19 eV, which is within this method's error, so it may not be stable at all. This Li has no valence electron left to give once the defect's charge is −1, so at +1 the further holes are on the host's atoms. Only the nearest neighbours are listed, so longer bonds may be left out."]}, "run_times": {"this_property": ["Our DFT code, r²SCAN single point, 2 runs (12 atoms): 9 s (3×3×3 k-mesh) and 46 s (5×5×5 k-mesh) on 4 vCPUs.", "Our DFT code, r²SCAN single point with band energies, 2 runs (12 atoms, 3×3×3 k-mesh): 12 s (bands at 13 k-points) and 52 s (bands at 78 k-points) on 4 vCPUs.", "Our DFT code, HSE06 single point with band energies (12 atoms, 3×3×3 k-mesh, bands at 2 k-points): 83 s on 16 vCPUs (AMD EPYC).", "Our DFT code, r²SCAN single point with band energies (12 atoms, 4×4×4 k-mesh, bands at 4 k-points): 14 s on 4 vCPUs (AMD EPYC 9R45).", "Our DFT code, r²SCAN DFPT Γ-point phonons, permittivity and Born charges with their ground state (12 atoms, 60 k-points, further k-points of its own for the field's response): 4.9 min on 4 vCPUs (AMD EPYC 9R45).", "pydefect, finite-size charge corrections, 17 runs: 1 to 3 s each on 4 vCPUs, summing to 35 s.", "Its runs, timed or not, include those on the perfect crystal, and any on an element, but not those behind its hull of competing phases."]}}